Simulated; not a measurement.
{"formula": "ScZr4", "space_group": "Imma", "property": "orbital make-up of the electronic states", "method": {"name": "r²SCAN, with Löwdin's projections of the states", "program": "our DFT code", "known_error": "In our tests on 61 crystals, our DFT code and VASP agreed within 0.05 eV on a centre and 1 point on a share nine times in ten, but another choice of orbitals often changes a share by 10 to 60% of itself, and typically moves a centre by 0.1 eV, or by 0.3 for an early metal's d and 0.7 for a metal's p."}, "notes": ["Our DFT code projects the states on free atoms' orbitals, made orthogonal by Löwdin's method, and our own script averages over energy, so counts and shares are approximate.", "A shell's centre is the mean energy of the middle 80% of its filled states, over all its element's atoms, and its marks are the means around their 10% and 90% points. Its count includes its share of the bonds, so a formally empty shell has one too.", "Energies are from the Fermi level, and states are counted down to −17 eV. A shell may have gaps between its marks, so its centre is a mean and needn't be a level. Weight in a distant band can pull a mark far out, and the centre too.", "Densities of states are of both spins, and are converged to about 5%, except beside narrow peaks and in dips. Those at the Fermi level are averaged over about 0.1 eV, so beside a steep edge they take in its tail.", "The rest of the states lies in shells that aren't named, such as most elements' outer s, or in no orbital, as between the atoms. Most metals' empty p shells aren't projected on, so their neighbours' counts and shares take in part of that weight.", "The d shell of Sc is wide enough to take in part of the neighbours' states, so its weight in the filled states and at the Fermi level can be too high."], "structure": {"cell": {"a": 4.957, "b": 6.336, "c": 14.893}, "sites": [["Sc", "4e", 0, 0.25, 0.3921], ["Zr", "4a", 0, 0, 0], ["Zr", "4e", 0, 0.25, 0.604], ["Zr", "8h", 0, 0.0042, 0.7978]], "relaxed_in": "r²SCAN", "starting_structure": "a calculated one from the Alexandria database"}, "values": {"filled_shells": {"Sc 3d": {"electrons_per_atom": 1.7, "centre_eV": -1.18, "lower_mark_eV": -2.3, "upper_mark_eV": -0.3}, "Zr 4d": {"electrons_per_atom": 3.2, "centre_eV": -1.28, "lower_mark_eV": -2.5, "upper_mark_eV": -0.3}}, "states_at_the_fermi_level_per_eV_per_atom": 0.86, "mean_states_per_eV_per_atom_in_ranges_from_the_fermi_level": {"−1.5 to 0 eV": 1.27, "−0.3 to 0 eV": 1.17, "0 to 0.3 eV": 1.07, "0 to 1.5 eV": 1.27}, "shares_at_the_fermi_level_percent": {"Zr 4d": 76, "Sc 3d": 13, "the rest": 11}, "states_at_the_fermi_level_per_eV_per_atom_of_its_element": {"Sc 3d": 0.54, "Zr 4d": 0.81}}, "ground_state": {"method": "r²SCAN", "program": "our DFT code", "energy_above_hull_meV_per_atom": 50, "magnetic_order": "none"}, "notes_on_the_results": {"notes": ["Within 1.5 eV of the Fermi level the density of states, per eV and atom and averaged over about 0.1 eV, is highest (1.90) at +1.30 eV. Within 1.5 eV of the Fermi level it is lowest (0.85) at +0.60 eV."]}, "run_times": {"this_property": ["Our DFT code, r²SCAN single point with density of states (10 atoms, 8×8×8 k-mesh, 14×14×14 k-mesh for the density of states): 45 s on 16 vCPUs (AMD EPYC)."]}}